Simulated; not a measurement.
{"formula": "Cu3CdCl8", "space_group": "C2/m", "property": "magnetic ground state among collinear orders", "method": {"name": "r²SCAN+rVV10", "program": "dft", "known_error": "On insulators without a U in our tests, it told rightly whether a magnet has a net moment or is an antiferromagnet in 124 of 135, missed measured ordered moments by 0.4 μB on average, and gave an order to 9 of 22 that really have none. Its competing phases and elements may have used any of our builds. Put on one zero, their energies agreed within 0.13 meV per atom in nine of ten, but about one magnetic run in fifty ended in another state."}, "notes": ["The moments are spins alone, and a site's is that within a sphere whose radius is about 0.4 of its atom's shortest bond.", "A label such as Cu1 counts that element's sites, in the structure's order.", "Without a U, the gap in r²SCAN+rVV10 of a compound with moments on an open d shell can be several times too narrow."], "caution": "Some of these results are doubtful; see the notes after them.", "structure": {"cell": {"a": 12.797, "b": 6.884, "c": 6.876, "beta": 119.71}, "sites": [["Cu", "2a", 0, 0, 0], ["Cu", "4f", 0.25, 0.25, 0.5], ["Cd", "2b", 0, 0.5, 0], ["Cl", "4i", 0.2626, 0, 0.2892], ["Cl", "4i", 0.251, 0, 0.7306], ["Cl", "8j", -0.0023, 0.226, 0.2418]], "relaxed_in": "r²SCAN+rVV10", "starting_structure": "a calculated one from the Alexandria database"}, "values": {"magnetic_order": "antiferromagnetic", "kind_of_order_is_decided_in_this_method": true, "net_moment_μB_per_formula_unit": 0.0, "site_moments_μB": {"Cu1": [0.57, -0.57], "Cu2": [0.58, -0.58], "Cl1": [0.17, -0.17], "Cl2": [0.16, -0.16], "Cl3": [0.08, -0.08]}, "list_of_orders": [{"order": "the ground state's order (spins opposed in none of the Cu2–Cu2 pairs at 3.44 Å, none of the Cu1–Cu2 pairs at 3.75 Å, all at 6.02 Å and all of the Cu2–Cu2 pairs at 6.38 Å)", "energy_meV_per_magnetic_atom": -3.4}, {"order": "spins opposed in none of the Cu2–Cu2 pairs at 3.44 Å, half of the Cu1–Cu2 pairs at 3.75 Å, half at 6.02 Å and none of the Cu2–Cu2 pairs at 6.38 Å", "energy_meV_per_magnetic_atom": -3.3}, {"order": "spins opposed in none of the Cu2–Cu2 pairs at 3.44 Å, all of the Cu1–Cu2 pairs at 3.75 Å, none at 6.02 Å and all of the Cu2–Cu2 pairs at 6.38 Å", "energy_meV_per_magnetic_atom": -3.0}, {"order": "parallel spins", "energy_meV_per_magnetic_atom": 0}, {"order": "spins opposed in all of the Cu2–Cu2 pairs at 3.44 Å, half of the Cu1–Cu2 pairs at 3.75 Å, half at 6.02 Å and all of the Cu2–Cu2 pairs at 6.38 Å", "energy_meV_per_magnetic_atom": 7.4}]}, "ground_state": {"method": "r²SCAN+rVV10", "program": "dft", "energy_above_hull_meV_per_atom": 33}, "notes_on_the_results": {"notes": ["By their coarse meshes of k-points, the list's energies can be several meV off.", "Spins are parallel out to 3.76 Å, and opposed in all of the Cu1–Cu2 pairs at 5.99 Å and in none at 6.15 Å.", "This is the lowest state found from 16 collinear starts. The list's distances and energies, per Cu, are from rougher runs with fewer k-points, on the structure relaxed from parallel spins. With the two compared states relaxed and with the full k-points, this state lies 3.7 meV per Cu below parallel spins. The list leaves out further states, from 0.0 up."]}}